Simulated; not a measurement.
{"formula": "Na4ZnU3N8", "space_group": "R-3m", "property": "elastic stiffness", "method": {"name": "r²SCAN, from the stresses under strains of about 1% with the atoms relaxed, at 0 K", "program": "dft", "known_error": "In our tests of r²SCAN on semiconductors and insulators without moments, the bulk modulus was typically 6% from the measured one (167 crystals), and the shear modulus 4%, mostly too high (57)."}, "notes": ["The constants are the independent ones, in Voigt's notation, with x along a and y in the plane of a and b.", "The first three moduli are a polycrystal's, as Hill's means of Reuss's and Voigt's bounds, and they give the sound speeds and the Debye temperature. The hydrostatic bulk modulus is a single crystal's, in the limit of zero pressure. The minimum conductivity is Cahill's estimate of what vibrations alone would carry in the same solid fully disordered, at high temperature, and isn't the crystal's.", "An elastically stable crystal can still have unstable vibrations.", "The values leave out spin–orbit coupling.", "The remaining notes are on the crystal's structure and ground state.", "One of its competing phases is an azide, and r²SCAN makes azides too stable beside N₂. So an azide can seem stable though the real one would release energy by giving off N₂.", "In our tests against measurement, r²SCAN bound U₂N₃ too strongly, by 0.12 to 0.15 eV per atom, though it had UN's formation energy right.", "The gap in r²SCAN is typically 20 to 30% too narrow, by our tests.", "With spin–orbit coupling a gap in r²SCAN is usually too narrow, so it needn't be nearer the real one than the gap without."], "structure": {"cell": {"a": 6.828, "c": 16.723}, "sites": [["Na", "3a", 0, 0, 0], ["Na", "9e", 0.5, 0, 0], ["Zn", "3b", 0, 0, 0.5], ["U", "9d", 0.5, 0, 0.5], ["N", "6c", 0, 0, 0.2298], ["N", "18h", 0.1537, 0.8463, 0.1043]], "relaxed_in": "r²SCAN", "starting_structure": "a calculated one from the Alexandria database"}, "values": {"bulk_modulus_GPa": 101, "shear_modulus_GPa": 20.8, "young_modulus_GPa": 58.5, "poisson_ratio": 0.4, "elastically_stable": true, "elastic_constants_GPa": {"C11": 217, "C12": 175, "C13": 29.3, "C33": 121, "C44": 29.3, "C14": 23.0}, "density_g_per_cm3": 7.26, "hydrostatic_bulk_modulus_GPa": 88.3, "bulk_modulus_bounds_GPa": [88.3, 113], "shear_modulus_bounds_GPa": [4.3, 37.4], "universal_anisotropy_index": 39, "bulk_over_shear_modulus": 4.84, "young_moduli_along_x_y_z_GPa": [12.0, 12.0, 116], "linear_compressibilities_along_x_y_z_per_TPa": [2.01, 2.01, 7.31], "longitudinal_sound_speed_km_per_s": 4.21, "transverse_sound_speed_km_per_s": 1.69, "mean_sound_speed_km_per_s": 1.92, "debye_temperature_K": 237, "minimum_lattice_thermal_conductivity_W_per_m_K": 0.73}, "ground_state": {"method": "r²SCAN", "program": "dft", "energy_above_hull_meV_per_atom": 30, "magnetic_order": "none"}, "notes_on_the_results": {"notes": ["The crystal is so anisotropic that its polycrystal's shear modulus, and what follows from that, is only a rough guide. The stiffness against a strain in the proportions ε₅ = −0.8, ε₆ = 1 is so near zero that a small error could make the crystal unstable."]}, "run_times": {"this_property": ["r²SCAN relaxation in a fixed cell for the elastic constants, 5 runs (16 atoms, 108 k-points): from 9 s (2 steps) to 31 s (5 steps) on 16 vCPUs (Intel Xeon), summing to 96 s."]}}